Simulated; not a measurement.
{"formula": "RbLiPuO3", "space_group": "P2_1/m", "property": "effective masses", "method": {"name": "r²SCAN without spin–orbit coupling or phonons, as the bare bands' conductivity masses, averaged over each edge's carriers at 300 K", "program": "The DFT code and BoltzTraP2 26.3.1", "known_error": "We have no test on magnets or on bands as narrow as its electrons', whose masses depend strongly on the functional, and whose real carriers often hop as small polarons."}, "notes": ["A carrier's mass is the harmonic mean over directions.", "The distance to the next band is the least at one k-point, among the states within 0.1 eV of the edge.", "A density-of-states mass is that of one band with both spins which would hold as many carriers.", "The moments are held in their order, which a real crystal may have lost at 300 K. Another order, even of nearly the same energy, can halve or double a heavy mass.", "Values are capped at 50 mₑ. A heavier mass is only rough, and the interpolation's noise can make it far too light.", "In reality an actinide's 5f bands are much changed by spin–orbit coupling and by correlation, which are left out, so the figures for any edge that is made of them are only a rough guide.", "Coordinates of k are in the reciprocal axes of the conventional cell.", "The remaining notes are on the crystal's structure and ground state.", "A partly filled 5f shell has several states in r²SCAN, and a calculation can end in one that is up to 0.1 eV per atom above the lowest, with another gap and another ranking of the magnetic orders.", "r²SCAN puts the filled 5f levels of plutonium too high and the empty ones too low, so the real gap may be much wider than r²SCAN's, as it was by 1.5 to 2 eV in our tests of three dioxides.", "With spin–orbit coupling a gap in r²SCAN is usually too narrow, so it needn't be nearer the real one than the gap without.", "r²SCAN can choose the wrong magnetic order, or give one to a crystal that really has none."], "caution": "Some of these results are doubtful; see the notes after them.", "values": {"electron_mass_mₑ": 14, "electron_masses_by_direction_mₑ": {"along b": 5.5, "at 12° from [101]": 48, "at 12° from [10−1]": "over 50"}, "electron_density_of_states_mass_mₑ": 11, "effective_density_of_conduction_states_at_300_K_per_cm3": 9.7e+20, "conduction_bottom_at": "near k = (0.5, 0.24, −0.5)", "distance_to_the_next_conduction_band_of_its_spin_eV": 0.0, "distance_to_the_conduction_bottom_of_the_other_spin_eV": 1.19, "hole_mass_mₑ": 2.3, "hole_masses_by_direction_mₑ": {"along b": 0.8, "at 2° from [101]": 35, "at 2° from [10−1]": "over 50"}, "hole_density_of_states_mass_mₑ": 4.4, "effective_density_of_valence_states_at_300_K_per_cm3": 2.3e+20, "valence_top_at": "zone-boundary point k = (0, 0, 0.5)", "distance_to_the_next_valence_band_of_its_spin_eV": 0.22, "distance_to_the_valence_top_of_the_other_spin_eV": 2.14}, "structure": {"cell": {"a": 7.743, "b": 3.559, "c": 7.709, "beta": 107.8}, "sites": [["Rb", "2e", 0.245, 0.25, 0.2909], ["Li", "2e", 0.906, 0.25, 0.4286], ["Pu", "2e", 0.3411, 0.25, 0.8205], ["O", "2e", 0.0603, 0.25, 0.6729], ["O", "2e", 0.6436, 0.25, 0.3497], ["O", "2e", 0.6419, 0.25, 0.9775]], "relaxed_in": "r²SCAN", "starting_structure": "a calculated one from the Alexandria database"}, "ground_state": {"method": "r²SCAN", "program": "dft", "energy_above_hull_meV_per_atom": 19, "magnetic_order": "ferromagnetic", "kind_of_order_is_decided_in_this_method": false}, "notes_on_the_results": {"notes": ["Electrons, whose edge lies at a point near k = (0.5, 0.24, −0.5): 5.48 mₑ along b, 48.3 at 12° from [101] and 120 at 12° from [10−1], with a harmonic mean of 14.2. Their density-of-states mass, that of one band with both spins which would hold as many carriers as all their valleys do, is 11.4 mₑ. At the edge's own wavevector, the next band of its spin lies 0.25 eV higher. Among the states within 0.1 eV of the edge, that vertical distance falls to zero. The other spin's edge lies about 1.19 eV higher.", "Holes, whose edge lies at the zone-boundary point k = (0, 0, 0.5): 0.80 mₑ along b, 35.3 at 2° from [101] and 620 at 2° from [10−1], with a harmonic mean of 2.33. Their density-of-states mass, that of one band with both spins which would hold as many carriers as all their valleys do, is 4.36 mₑ. At the edge's own wavevector, the next band of its spin lies 0.30 eV lower. Among the states within 0.1 eV of the edge, that vertical distance falls to about 0.22 eV. The other spin's edge lies about 2.14 eV lower.", "The gap of these bands, 0.80 eV, is well under HSE06's, 2.67, so their edges may be other states than the real ones, or have other shapes.", "The remaining notes are on the crystal's structure and ground state.", "The ground state's moments on plutonium are the spins alone, without the orbital moments that spin–orbit coupling brings. The real moments on plutonium, and their order, may be quite different, or they may vanish.", "The magnetic order is undecided, since the lowest states are too close to rank with confidence."]}, "run_times": {"this_property": ["r²SCAN single point with band energies, 5 runs (12 atoms, 240 k-points, spin-polarised): from 32 s (bands at 88 k-points) to 52 s (bands at 320 k-points) on 16 vCPUs (AMD EPYC), summing to 3.4 min.", "BoltzTraP2, band interpolation and Boltzmann transport (12 atoms, 8 bands, 597 irreducible k-points): 9 s on 4 vCPUs (Intel Xeon).", "Together these used 56 vCPU-minutes."]}}